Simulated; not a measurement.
{"formula": "Bi12SiO20", "space_group": "I23", "property": "the elastic constants, and the bulk, shear and Young's moduli, in a hybrid", "method": {"name": "small strains in a hybrid, starting from the crystal as relaxed in PBE0", "program": "dft", "run_in": "PBE0", "as_run": ["The DFT code strained the relaxed crystal in PBE0. Its stresses are corrected for a coarse k-mesh by runs of r²SCAN."], "in_general": "The crystal is strained slightly along each independent direction, in the hybrid that relaxed it and its own magnetic order. Each cell's atoms are relaxed on a coarse k-mesh, and r²SCAN's change of stress on a fine one corrects for that, except in a magnetic or correlated insulator, or where a strain nearly closes r²SCAN's gap. The moduli are Hill's means at 0 K. The DFT code relaxes the crystal and each strained cell's atoms, and gives the stresses. Our own scripts combine them and fit the constants."}, "notes": ["The DFT code strained the relaxed crystal in PBE0. Its stresses are corrected for a coarse k-mesh by runs of r²SCAN."], "structure": {"cell": {"a": 10.162}, "sites": [["Bi", "24f", 0.0174, 0.1762, 0.3174], ["Si", "2a", 0, 0, 0], ["O", "8c", 0.196, 0.196, 0.196], ["O", "8c", 0.4062, 0.4062, 0.4062], ["O", "24f", 0.0145, 0.3659, 0.7467]], "relaxed_in": "PBE0", "starting_structure": "a measured one from the Crystallography Open Database"}, "values": {"bulk_modulus_in_GPa": 59, "shear_modulus_in_GPa": 26, "Young's_modulus_in_GPa": 68}, "notes_on_the_results": {"notes": ["Elastic constants in GPa (atoms relaxed under strains of about 1%): C₁₁ = 121, C₁₂ = 27.5, C₄₄ = 17.2.", "A polycrystal, by Hill's mean: bulk modulus 58.6 GPa, shear modulus 26.0 GPa, Young's modulus 68.1 GPa, Poisson's ratio 0.31.", "Held at the hybrid's lattice and not its own, and with its atoms relaxed, r²SCAN gives a bulk modulus of 61.7 GPa and a shear modulus of 30.0 GPa."]}, "run_times": {"this_calculation": ["r²SCAN relaxation in a fixed cell for the elastic constants, 3 runs (33 atoms, 32 k-points): from 54 s (7 steps) to 4.7 min (12 steps) on 16 vCPUs (AMD EPYC), summing to 8.2 min.", "PBE0 relaxation in a fixed cell for the elastic constants, 2 runs (33 atoms, 2×2×2 k-mesh): 11 min (10 steps) and 15 min (9 steps) on 16 vCPUs.", "r²SCAN single point for the elastic constants, 2 runs (33 atoms, 2×2×2 k-mesh): 19 s each on 4 vCPUs (Intel Xeon).", "r²SCAN single point for the elastic constants, 2 runs (33 atoms, 32 k-points): 18 to 19 s each on 16 vCPUs (Intel Xeon).", "Together these used 9.4 vCPU-hours."]}}